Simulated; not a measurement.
{"formula": "Sr2Bi2O7", "space_group": "Imma", "property": "point defect", "of": {"defect": "Bi vacancy", "site": ["Bi", "4d", 0.25, 0.25, 0.75]}, "method": {"name": "HSE06 supercell at one k-point, with the atoms held where r²SCAN left them after a search in PBEsol, and corrected for its size", "program": "VASP 6.6.1, with our DFT code for the band gap and the permittivities, and pydefect 0.10.1 for the correction"}, "notes": ["At a charge of −3 or above, the vacancy's holes can bond the anions around it in many ways. So further starting structures brought those anions together, or moved one towards the empty site. The most promising new structures, if any, were also relaxed in r²SCAN, and count where it finds them clearly lower. A still lower one isn't ruled out.", "Each charge's spin was chosen at a k-point that splits degenerate levels, and in PBEsol unless another came close there, so a higher one may be the true one. Only the nearest neighbours are listed, so longer bonds may be left out."], "caution": "Some of these results are doubtful; see the notes after them.", "values": {"host_band_gap_eV": 1.67, "stable_charges": null, "transition_levels": [{"charges": "+3/+2", "above_valence_band_eV": 1.61, "below_conduction_band_eV": 0.06}, {"charges": "+2/+1", "above_valence_band_eV": null, "below_conduction_band_eV": null}, {"charges": "+1/0", "above_valence_band_eV": null, "below_conduction_band_eV": null}]}, "structure": {"cell": {"a": 7.814, "b": 10.811, "c": 7.892}, "sites": [["Sr", "4a", 0, 0, 0], ["Sr", "4c", 0.25, 0.25, 0.25], ["Bi", "4b", 0, 0, 0.5], ["Bi", "4d", 0.25, 0.25, 0.75], ["O", "4e", 0, 0.25, 0.8526], ["O", "8h", 0, 0.0949, 0.2747], ["O", "16j", 0.2115, 0.1185, 0.5599]], "relaxed_in": "r²SCAN", "starting_structure": "a guess, made by putting other elements into another crystal's structure, and relaxing or resizing it with learned potentials"}, "ground_state": {"method": "r²SCAN", "program": "our DFT code", "energy_above_hull_meV_per_atom": 0, "magnetic_order": "none"}, "notes_on_the_results": {"notes": ["Charges from +3 to −5 were calculated, in a supercell of 88 atoms whose images lie 11.1 Å apart. There, at one mean-value k-point, away from Γ, VASP relaxed 76 defect structures with PBEsol, and then, with r²SCAN, the best at each charge that the defect held. A relaxation stops, often at its first step in the second functional, once it is predicted to gain under 4 meV more in the first or 8 meV in the second, and that gain is counted. One that runs out of steps may have up to 50 meV left. The size correction (after Kumagai and Oba) uses a static permittivity of 15 to 24 by axis. Of two sites it is on the one that is lowest at a charge of −5, by 1.06 eV in PBEsol. Its other charges were started only there, and on another site its levels may differ.", "VASP then ran HSE06 on four of the defect's structures and on the perfect cell, with the atoms held. Those are the states that were stable in r²SCAN or might become so, and the hybrid hasn't tested any other charge. The valence-band top is the perfect cell's highest level, moved by r²SCAN's step from its k-point to the true top, and the gap of 1.7 eV is HSE06's by our DFT code. These values leave out spin–orbit coupling, which widens the ground state's gap by 0.04 eV.", "As the Fermi level rises through the gap, the defect's charge seems to go from +3 to +2, then +1, then 0. (+3/+2) lies 1.61 eV above the valence-band top and 0.06 eV below the conduction-band bottom. (+2/+1) isn't settled: at a charge of +1, a further electron may well be held like the one before it, but this method can't show by how much. (+1/0) isn't settled: at a charge of +1, a further electron may well be held like the one before it, but this method can't show by how much. It isn't known whether the defect can turn negative.", "Counting from the valence-band top, the study from r²SCAN's energies, in the same gap, has (+3/+2) at 1.49 eV; (+2/+1) not settled; (+1/0) not settled. Not all of that study's levels are settled.", "At a charge of +2, with one unpaired electron and 85% of the atoms' spin on two O, one O atom nearby moves 1.6 Å, and then has 2 O at 1.42 Å, while 3 other O atoms move 0.9 to 1.5 Å, and 5 atoms have between them formed 3 O–O bonds of 1.31 to 1.43 Å. At a charge of +3, with two unpaired electrons and 77% of the atoms' spin on two O, one O atom nearby moves 1.8 Å, and then has 2 O at 1.42 Å, while one other O atom moves 1.2 Å towards the site, and 5 atoms have between them formed 3 O–O bonds of 1.26 to 1.42 Å.", "At a charge of +3, HSE06 leaves a force of 1.3 eV/Å, net of any in the perfect cell, on an atom, so that state might gain up to some tenths of an eV by relaxing.", "These further numbers aren't settled. By HSE06's own states, at +3, +2 and +1, (+2/+1) lies 0.24 eV inside the conduction band.", "The remaining notes are on the crystal's structure and ground state.", "At its size, the gap in r²SCAN is typically 20 to 40% too narrow, by our tests, and can be under half the real one."], "on_the_method": {"known_error": "This sort of defect wasn't checked systematically, but donors' levels deeper than 0.1 eV were 0.3 eV from measured ones on average, and anion vacancies' 0.5 eV."}}, "run_times": {"this_property": ["Our DFT code, r²SCAN single point (22 atoms, 3×3×3 k-mesh): 12 s on 4 vCPUs (AMD EPYC).", "Our DFT code, HSE06 single point with band energies (22 atoms, 48 k-points, bands at 3 k-points): 16 min on 16 vCPUs (AMD EPYC).", "Our DFT code, r²SCAN single point with band energies (22 atoms, 4×4×4 k-mesh, bands at 4 k-points): 23 s on 4 vCPUs (AMD EPYC).", "Our DFT code, r²SCAN DFPT Γ-point phonons, permittivity and Born charges with their ground state (22 atoms, 4×4×4 k-mesh, further k-points of its own for the field's response): 2.1 min on 16 vCPUs (AMD EPYC).", "pydefect, finite-size charge corrections, 92 runs: 1 to 5 s each on 4 vCPUs, summing to 3.7 min.", "Its runs, timed or not, include those on the perfect crystal, and the semilocal search for the defect's structures."]}}